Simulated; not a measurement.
{"formula": "Y3MgRuIr2Zn2", "space_group": "Amm2", "property": "surface energy and work function", "of": {"face": "(0 1 0)", "termination": "Y, with Ir at 0.52 Å beneath it as cut"}, "method": {"name": "r²SCAN on a slab", "program": "dft", "known_error": "In our r²SCAN tests on four faces of Fe and Ni, work functions were 0.25 to 1.0 eV too low, and Fe's mean surface energy matched measurement; other magnets' are untested."}, "notes": ["The slab was started in the crystal's magnetic order, and no other was tried at the face.", "The surface stress is rough: in our test on one face of a metal, it went from 0.8 to 1.9 N/m with the mesh and the thickness.", "The cut breaks 14.3 Y–Ir (2.89 Å), 14.3 Y–Zn (3.11 Å), 7.2 Ir–Zn (2.72 Å) and 7.2 Y–Y (3.69 Å) bonds per nm², for the two new faces together.", "The slab is bare and stoichiometric. A learned potential (PET-OMat) chose its cut and starting positions, from which r²SCAN relaxed it. A reconstruction may have been missed, and no other thickness was tried.", "The values leave out spin–orbit coupling."], "caution": "The crystal's structure or ground state is in some doubt; see the notes after the results.", "values": {"surface_energy_J_per_m2": 1.53, "work_function_eV": 2.96, "tensile_surface_stress_averaged_over_directions_N_per_m": 1.0, "outer_atoms_move_out_from_slab_middle_A": {"Y": -0.17}}, "structure": {"cell": {"a": 3.899, "b": 12.443, "c": 7.163}, "sites": [["Y", "2a", 0, 0, 0], ["Y", "4d", 0, 0.2087, 0.3997], ["Mg", "2b", 0.5, 0, 0.3594], ["Ru", "2a", 0, 0, 0.617], ["Ir", "4e", 0.5, 0.1673, 0.1042], ["Zn", "4e", 0.5, 0.1247, 0.7229]], "relaxed_in": "r²SCAN", "starting_structure": "a calculated one from the Open Quantum Materials Database", "slab": {"atoms": 36, "thickness_A": 12.4, "surface_cell": {"a": 3.9, "b": 14.33, "gamma": 90.0}}}, "ground_state": {"method": "r²SCAN", "program": "dft", "energy_above_hull_meV_per_atom": 37, "magnetic_order": "antiferromagnetic", "kind_of_order_is_decided_in_this_method": false}, "notes_on_the_results": {"notes": ["The remaining notes are on the crystal's structure and ground state.", "The magnetic order is undecided, since the lowest states are too close to rank with confidence. DFT often gives a metal weak moments that the real one lacks, so this one's may not be real."]}, "run_times": {"this_property": ["The learned potential PET-OMat, first guess at the structure, which DFT may not use (18 atoms): 8 s on 4 vCPUs (AMD EPYC).", "The learned potential PET-OMat, screening and relaxations of candidate slabs, 3 runs (at most 96 atoms): from 37 s (1 face) to 3.5 min (12 faces) on 16 vCPUs (AMD EPYC), summing to 5.7 min.", "r²SCAN relaxation in a fixed cell, 5 runs (spin-polarised, cell with vacuum): from 2.0 min (18 atoms, 60 k-points, 5 steps) to 21 min (72 atoms, 20 k-points, 5 steps) on 16 vCPUs (Intel Xeon), summing to 34 min.", "r²SCAN single point, 10 runs (spin-polarised): from 1.8 min (18 atoms, 112 k-points, cell with vacuum) to 29 min (72 atoms, 42 k-points, cell with vacuum) on 16 vCPUs, summing to 57 min.", "Together these used 26 vCPU-hours.", "These runs were for 5 cuts of its faces together."]}}